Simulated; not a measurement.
{"formula": "Ba3Mo2O9", "space_group": "R-3c", "property": "Seebeck coefficient against doping and temperature", "of": {"carriers": "electrons"}, "method": {"name": "Boltzmann equation at a constant relaxation time, on HSE06's bands with spin–orbit coupling, as our own script fitted them to its levels and r²SCAN's", "program": "The DFT code and BoltzTraP2 26.3.1", "known_error": "In our only tests with gaps over 1 eV in r²SCAN, on three oxides and TiCoSb, whose gaps reach 2.2 eV, it fell short of all 14 measured coefficients, typically by a third."}, "notes": ["BoltzTraP2 interpolated the bands from 38 k-points that symmetry leaves distinct, and misses further points near the edges by about 3 meV.", "Each mass is that of one parabolic band with as many electrons and the same conductivity or Seebeck coefficient.", "The values without an axis are for grains of all orientations side by side.", "While one sign of carrier conducts, the coefficient depends on how the relaxation time changes with energy, and not on its length. The second set of values has scattering in proportion to the density of states, which in doped crystals missed measurements by more, nearly always falling short, and sometimes had the wrong sign.", "Doping only moves the Fermi level in the static crystal's bands, which is crude at 10²¹ per cm³. Phonon drag and polarons are left out, and whether the crystal can be so doped or so heated isn't calculated.", "The remaining notes are on the crystal's structure and ground state.", "In a wide-gap oxide of Ti, V, Nb, Ta, Mo or W, the gap in r²SCAN is typically 0 to 15% below the measured edge of absorption, by our tests."], "caution": "Some of these results are doubtful; see the notes after them.", "values": {"net_doping_per_cm3": [1e+18, 1e+19, 1e+20, 1e+21], "seebeck_coefficient_microvolt_per_K": {"300 K": [-725, -526, -327, -119], "600 K": [-767, -568, -369, -169], "900 K": [-804, -605, -407, -209]}, "seebeck_coefficient_with_scattering_by_density_of_states_microvolt_per_K": {"300 K": [-715, -517, -318, -116], "600 K": [-759, -561, -362, -160], "900 K": [-792, -594, -395, -196]}, "seebeck_coefficient_by_axis_microvolt_per_K": {"a": {"300 K": [-734, -536, -337, -134], "600 K": [-783, -585, -386, -188], "900 K": [-822, -624, -426, -229]}, "c": {"300 K": [-719, -521, -321, -110], "600 K": [-755, -557, -358, -155], "900 K": [-789, -591, -392, -193]}}, "conductivity_over_relaxation_time_1e18_per_ohm_m_s": {"300 K": [0.0057, 0.057, 0.56, 4.7], "600 K": [0.0033, 0.033, 0.33, 2.8], "900 K": [0.0022, 0.022, 0.22, 2.0]}, "conductivity_over_relaxation_time_by_axis_1e18_per_ohm_m_s": {"a": {"300 K": [0.0031, 0.031, 0.31, 2.7], "600 K": [0.002, 0.02, 0.2, 1.8], "900 K": [0.0015, 0.015, 0.15, 1.4]}, "c": {"300 K": [0.011, 0.11, 1.1, 8.9], "600 K": [0.006, 0.06, 0.59, 4.9], "900 K": [0.0038, 0.038, 0.37, 3.3]}}, "fermi_level_above_the_conduction_band_bottom_eV": {"300 K": [-0.18, -0.12, -0.06, 0.01], "600 K": [-0.4, -0.28, -0.16, -0.03], "900 K": [-0.63, -0.45, -0.27, -0.08]}, "conductivity_mass_in_electron_masses": {"300 K": [4.9, 4.9, 5.0, 5.9], "600 K": [8.5, 8.5, 8.6, 9.9], "900 K": [13, 13, 13, 14]}, "seebeck_mass_in_electron_masses": {"300 K": [6.0, 6.0, 5.9, 4.5], "600 K": [4.1, 4.1, 4.1, 3.6], "900 K": [3.7, 3.7, 3.7, 3.5]}, "highest_power_factor_over_relaxation_time_1e10_W_per_m_K2_s": {"300 K": 9.0, "600 K": 8.3, "900 K": 8.7}, "doping_at_that_power_factor_per_cm3": {"300 K": 4e+20, "600 K": 7e+20, "900 K": 1e+21}, "seebeck_coefficient_at_that_power_factor_microvolt_per_K": {"300 K": -198, "600 K": -199, "900 K": -209}, "gap_of_these_bands_eV": 4.21}, "structure": {"cell": {"a": 10.131, "c": 13.934}, "sites": [["Ba", "18e", 0.327, 0, 0.25], ["Mo", "12c", 0, 0, 0.1441], ["O", "18e", 0.8537, 0, 0.25], ["O", "36f", 0.0004, 0.161, 0.4102]], "relaxed_in": "r²SCAN", "starting_structure": "a calculated one from the Alexandria database"}, "ground_state": {"method": "r²SCAN", "program": "dft", "energy_above_hull_meV_per_atom": 8, "magnetic_order": "none"}, "notes_on_the_results": {"notes": ["The bands are r²SCAN's, corrected by a fit to HSE06's own levels at 36 k-points. Near the edges the fit misses a point that is left out of it by about 6 meV, on average.", "The bands have a gap of 4.21 eV, against a gap of 3.12 eV in r²SCAN with spin–orbit coupling.", "Within 0.3 eV of their bottom, the conduction bands have minima at the zone-boundary point k = (0, 0.5, 1) (3 valleys), at a point near k = (0, 0.63, 0.5) (one valley, 0.11 eV higher), at the zone-boundary point k = (0, 0, 1.5) (one valley, shared by 3 bands, 0.18 eV higher), at Γ (one valley, 0.24 eV higher) and further off at other points. Here k is in the reciprocal axes of the conventional cell. Valleys with a barrier of under 15 meV between them count as one.", "The highest power factor is sought among the dopings of 10¹⁷ to 10²¹ per cm³ that give the coefficient the carriers' own sign, and leave the Fermi level within 0.5 eV of the gap. At 900 K it is still rising at one of those limits."]}, "run_times": {"this_property": ["r²SCAN+SOC single point with band energies, 3 runs (28 atoms, 3×3×3 k-mesh): from 14 s (bands at 6 k-points) to 66 s (bands at 54 k-points) on 16 vCPUs (AMD EPYC), summing to 1.7 min.", "Gaussian-process model of a hybrid's correction to the bands, 3 runs: 1 to 3 s each on 4 vCPUs (AMD EPYC), summing to 6 s.", "HSE06+SOC single point with band energies, 5 runs (28 atoms, 3×3×3 k-mesh, bands at 6 k-points, light settings): 4.8 to 6.1 min each on 16 vCPUs (AMD EPYC), summing to 28 min.", "BoltzTraP2, band interpolation and Boltzmann transport (28 atoms, 26 bands, 38 irreducible k-points): 6 s on 4 vCPUs (AMD EPYC).", "BoltzTraP2, band interpolation and search for valleys (28 atoms, 26 bands, 38 irreducible k-points): 2 s on 4 vCPUs (AMD EPYC).", "Together these used 7.9 vCPU-hours."]}}